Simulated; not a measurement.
{"formula": "CsCd(NO2)3", "space_group": "R3", "property": "orbital make-up of the electronic states", "method": {"name": "r²SCAN, with Löwdin's projections of the states", "program": "our DFT code", "known_error": "In our tests on 61 crystals, our DFT code and VASP agreed within 0.05 eV on a centre and 1 point on a share nine times in ten, but another choice of orbitals often changes a share by 10 to 60% of itself, and typically moves a centre by 0.1 eV, or by 0.3 for an early metal's d and 0.7 for a metal's p."}, "notes": ["Our DFT code projects the states on free atoms' orbitals, made orthogonal by Löwdin's method, and our own script averages over energy, so counts and shares are approximate.", "A shell's centre is the mean energy of the middle 80% of its filled states, over all its element's atoms, and its marks are the means around their 10% and 90% points. Its count includes its share of the bonds, so a formally empty shell has one too.", "What a shell has below the lowest energy that is counted, as in the 2s bands of N, O and F, is left out, so its count can be short.", "In our tests against measurement (in arXiv:1505.05245 and arXiv:2007.11150), r²SCAN put the d states of Zn and Cd 1.6 to 3.2 eV too high.", "Energies are from the valence-band top, and states are counted down to −12 eV, or −17 for Cs 5p and Cd 4d. A shell may have gaps between its marks, so its centre is a mean and needn't be a level. Weight in a distant band can pull a mark far out, and the centre too.", "The shares of the highest filled and the lowest empty state are means over any states that are degenerate with them. Those within 0.3 eV can differ, since a flatter band nearby can outweigh that state.", "The rest of the states lies in shells that aren't named, such as most elements' outer s, or in no orbital, as between the atoms. Most metals' empty p shells aren't projected on, so their neighbours' counts and shares take in part of that weight.", "The empty d shell of Cs isn't projected on, so the other atoms' shares take in part of that weight.", "These states are calculated without spin–orbit coupling, which would split Cs 5p.", "The remaining notes are on the crystal's structure and ground state.", "The gap in r²SCAN is typically 20 to 30% too narrow, by our tests."], "caution": "The crystal's structure or ground state is in some doubt; see the notes after the results.", "structure": {"cell": {"a": 7.731, "c": 9.396}, "sites": [["Cs", "3a", 0, 0, 0], ["Cd", "3a", 0, 0, 0.4632], ["N", "9b", 0.1776, 0.3869, 0.3056], ["O", "9b", 0.0098, 0.2348, 0.2854], ["O", "9b", 0.1042, 0.7253, 0.4077]], "relaxed_in": "r²SCAN", "starting_structure": "a measured one from the Crystallography Open Database"}, "values": {"filled_shells": {"Cs 5p": {"electrons_per_atom": 6.0, "centre_eV": -6.45, "lower_mark_eV": -7.6, "upper_mark_eV": -5.9}, "Cd 4d": {"electrons_per_atom": 10.0, "centre_eV": -7.0, "lower_mark_eV": -8.0, "upper_mark_eV": -6.0}, "N 2p": {"electrons_per_atom": 2.6, "centre_eV": -6.68, "lower_mark_eV": -8.5, "upper_mark_eV": -1.8}, "O 2p": {"electrons_per_atom": 4.5, "centre_eV": -4.22, "lower_mark_eV": -8.9, "upper_mark_eV": -1.1}}, "shares_within_0.3_eV_of_the_valence_band_top_percent": {"O 2p": 60, "N 2p": 21, "Cd 4d": 3, "the rest": 16}, "shares_within_0.3_eV_of_the_conduction_band_bottom_percent": {"N 2p": 49, "O 2p": 47, "the rest": 4}, "shares_of_the_highest_filled_state_percent": {"O 2p": 60, "N 2p": 21, "Cd 4d": 3, "the rest": 16}, "shares_of_the_lowest_empty_state_percent": {"N 2p": 49, "O 2p": 46, "the rest": 5}}, "ground_state": {"method": "r²SCAN", "program": "our DFT code", "energy_above_hull_meV_per_atom": 101, "magnetic_order": "none"}, "notes_on_the_results": {"notes": ["The highest energy at which Cs 5p holds most of the states is −6.02 eV, with no empty range between that and the next filled states.", "The remaining notes are on the crystal's structure and ground state.", "Learned potentials relaxed some other structures of this formula and put them higher, and DFT didn't calculate them, so one may still be lower."]}, "run_times": {"this_property": ["Our DFT code, r²SCAN single point with density of states (11 atoms, 5×5×5 k-mesh, 10×10×10 k-mesh for the density of states): 18 s on 16 vCPUs (AMD EPYC)."]}}